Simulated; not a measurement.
{"material": "Pnma NiGe(101) on I4/mmm VNi₃(101)", "family": "joints between two conductors", "design": {"substrate": "VNi3", "film": "NiGe", "fit": 1}, "method": "One abrupt interface between two stoichiometric slabs in vacuum, at 0 K, with the film strained to the substrate. Indices are on the axes of each space group's standard setting. Each crystal was relaxed beforehand in r²SCAN+rVV10 in VASP. The learned potential PET-MAD ranked its faces and endings, and with D3 chose the arrangement, and but for magnetic metals and some other magnets set the film's thinning and inner displacements and each slab's far face, which DFT holds as they are. r²SCAN+rVV10 in our DFT code (PAW, 480 eV, dipole correction) relaxed up to 6 Å on each side of the interface, and the same atoms of each slab alone, for up to three pairs of endings. The values are those of the pair with the highest work of separation less the cost of its two cuts, which is the potential's less what the bare slabs gain in DFT.", "check_against_measurements": {"summary": "The works were compared with published values for 30 pairs. The 6 pairs of solid elements, whose values rest on estimated surface energies, were 0.27 J/m² off (root mean square), but the 24 of a metal on a carbide, nitride or boride, mostly measured as liquid drops and then raised by 28% (the median by which the solid metals' calculated surface energies exceed their liquids' measured surface tensions), were 1.3 J/m² too high on average, and their differences hardly beat predicting none (1.15 against 1.26 J/m²). The work functions of 41 faces, nearly all of elements, were 0.31 eV off, and 0.11 eV too low on average. Works between other compounds, and the distance, are unchecked. About a fifth of the library was added after this comparison: most of its magnets, ordered alloys and semimetals, every crystal of over 24 atoms, and those with Pr, Nd or a noble gas.", "properties": {"work of separation": {"bar": "missed, with an error in a change of 1.18 J/m², against a bar of 0.45 and 1.44 for predicting no change", "least_change_taken_as_resolved": "1.45 J/m²"}, "contact potential": {"bar": "missed, with an error in a change of 0.41 eV, against a bar of 0.30 and 0.82 for predicting no change", "least_change_taken_as_resolved": "0.45 eV"}}}, "warnings": ["Nothing tests how far the two crystals would react in time, or whether this interface could be grown. Other faces, endings or oxygen contents can give very different values."], "substrate": {"formula": "VNi3", "space_group": "I4/mmm", "lattice_lengths_A": [3.484, 3.484, 7.109], "face": "(101)", "cells_in_the_ending": 1, "outer_planes_before_relaxing": "Ni, V at 0.8 Å, Ni at 1.6 Å, Ni at 2.3 Å", "on_the_relaxed_bare_face": "each element's outermost atom lies at a depth of 0.0 Å for Ni and 0.7 Å for V", "bare_work_function_eV": 4.77}, "film": {"formula": "NiGe", "space_group": "Pnma", "lattice_lengths_A": [5.315, 3.426, 5.777], "face": "(101)", "cells_in_the_ending": 1, "outer_planes_before_relaxing": "Ni₂Ge, Ge at 0.8 Å, Ge at 1.6 Å, Ni₂Ge at 2.4 Å", "on_the_relaxed_bare_face": "each element's outermost atom lies at a depth of 0.0 Å for Ge and 0.1 Å for Ni", "note": "The lattice lengths are the unstrained crystal's, and the bare levels the strained film's.", "bare_work_function_eV": 4.72}, "fit": "1 cell of NiGe(101) on 2 of VNi₃(101), with [010] along [010], in 27.6 Å² and 56 atoms; the film is strained by +1.7% and +0.9% in the plane and −0.9% along its normal", "values": {"work_of_separation_J_per_m2": 5.0, "shortest_distance_across_A": 2.21, "contact_potential_eV": -0.05}, "standard_errors": {"work_of_separation_J_per_m2": 0.15, "contact_potential_eV": 0.14, "shortest_distance_across_A": 0.01}, "definitions": {"work_of_separation_J_per_m2": "The energy to part the interface into two relaxed slabs, with the film still strained.", "shortest_distance_across_A": "The shortest distance between an atom of the substrate and one of the film.", "contact_potential_eV": "The film's work function less the substrate's, on the bare faces that join.", "standard_errors": "Rough allowances for tied endings, a field in a slab, charge in r²SCAN's bands or a semimetal's gap on the k-mesh. They aren't statistical, and leave out the method's own error."}, "search": ["the learned potential PET-MAD, with D3's dispersion, relaxed 96 placings of 6 pairs of endings, and has a work of separation of 5.05 J/m² for this one", "VNi₃ ends, before relaxing and in one cell of its face, in Ni, V at 0.8 Å, Ni at 1.6 Å, Ni at 2.3 Å", "NiGe ends, before relaxing and in one cell of its face, in Ni₂Ge, Ge at 0.8 Å, Ge at 1.6 Å, Ni₂Ge at 2.4 Å"], "other_endings": ["in the same DFT with NiGe ending in Ge, Ni₂Ge at 0.8 Å, Ni₂Ge at 2.3 Å, which ranks 0.21 J/m² behind: contact potential +0.23 eV and work of separation 4.70 J/m², with a bare work function of 5.00 eV for NiGe and Ge–Ni nearest across (its joined cell's furthest atom, of Ge, moved 0.17 Å)", "in the same DFT with VNi₃ ending in Ni, Ni at 0.8 Å, V at 1.6 Å, Ni at 2.3 Å and NiGe ending in Ge, Ni₂Ge at 0.8 Å, Ni₂Ge at 2.3 Å, which ranks 0.25 J/m² behind: contact potential +0.36 eV and work of separation 4.66 J/m², with a bare work function of 4.64 eV for VNi₃, a bare work function of 5.00 eV for NiGe and Ge–Ni nearest across (its joined cell's furthest atom, of Ge, moved 1.93 Å; less sure, for a rearranged joined cell)", "another pair of endings ties with the first, in this ranking or in the potential's alone, so its values could have come first"], "bonding": "shortest distance across 2.21 Å (Ge–Ni, the film's atom first); contacts within 1.17 times their covalent radii and 0.7 Å of both atoms' shortest: Ge–Ni 10.9 per nm² at 2.21–2.40 Å, Ge–V 3.6 per nm² at 2.51 Å, Ni–Ni 29.0 per nm² at 2.57–2.81 Å, Ni–V 14.5 per nm² at 2.59–2.72 Å", "structure": {"cell_A": [[3.484, 0.0, 0.0], [0.0, 7.917, 0.0], [0.0, 0.0, 36.0]], "symbols": "Ni Ni V Ni Ni Ni V Ni Ni Ni V Ni Ni Ni V Ni Ni Ni V Ni Ni Ni V Ni Ni Ni V Ni Ni Ni V Ni Ni Ni Ge Ge Ge Ge Ni Ni Ni Ni Ge Ge Ge Ge Ni Ni Ni Ni Ge Ge Ge Ge Ni Ni", "substrate_atoms": 32, "positions_from_the_learned_potential_A": [[1.74, 2.55, 6.56], [0.0, 0.96, 7.34], [0.0, 3.35, 7.96], [1.74, 1.74, 8.85], [0.0, 0.14, 9.61], [0.0, 2.51, 10.35], [1.74, 0.9, 11.14], [1.74, 3.26, 11.91], [0.0, 1.66, 12.69], [1.74, 0.06, 13.47], [1.74, 2.39, 14.25], [0.0, 0.8, 15.06], [0.0, 3.16, 15.79], [1.74, 1.55, 16.62], [0.0, 7.88, 17.41], [3.48, 2.32, 18.11], [3.48, 6.51, 6.56], [1.74, 4.92, 7.34], [1.74, 7.31, 7.96], [3.48, 5.69, 8.85], [1.74, 4.1, 9.61], [1.74, 6.47, 10.35], [3.48, 4.86, 11.14], [0.0, 7.21, 11.91], [1.74, 5.62, 12.69], [0.0, 4.01, 13.46], [3.48, 6.37, 14.23], [1.74, 4.76, 15.0], [1.74, 7.14, 15.77], [0.0, 5.52, 16.55], [1.74, 3.98, 17.28], [1.74, 6.3, 17.99], [0.0, 5.3, 29.31], [1.74, 1.34, 29.27], [3.48, 2.96, 29.44], [0.0, 7.63, 28.83], [1.74, 5.54, 27.85], [1.74, 2.34, 27.19], [0.0, 3.96, 27.08], [1.74, 7.89, 27.05], [3.48, 1.73, 25.6], [1.74, 5.65, 25.53], [0.0, 7.31, 25.52], [0.0, 4.1, 24.79], [1.74, 1.96, 24.0], [1.74, 6.69, 23.32], [0.0, 0.42, 23.2], [1.74, 4.35, 23.2], [0.0, 6.03, 21.76], [1.74, 2.04, 21.69], [0.0, 3.72, 21.62], [3.48, 0.49, 20.84], [1.74, 6.28, 20.2], [1.74, 3.03, 19.59], [0.0, 4.71, 19.23], [1.74, 0.69, 19.19]], "relaxed_positions_A": [[1.74, 2.55, 6.56], [0.0, 0.96, 7.34], [0.0, 3.35, 7.96], [1.74, 1.74, 8.85], [0.0, 0.14, 9.61], [0.0, 2.51, 10.35], [1.74, 0.9, 11.14], [1.74, 3.26, 11.91], [0.0, 1.66, 12.69], [1.74, 0.06, 13.48], [1.74, 2.4, 14.25], [-0.0, 0.81, 15.07], [0.0, 3.17, 15.8], [1.74, 1.56, 16.63], [0.0, 7.87, 17.42], [3.48, 2.32, 18.11], [3.48, 6.51, 6.56], [1.74, 4.92, 7.34], [1.74, 7.31, 7.96], [3.48, 5.69, 8.85], [1.74, 4.1, 9.61], [1.74, 6.47, 10.35], [3.48, 4.86, 11.14], [0.0, 7.21, 11.91], [1.74, 5.62, 12.69], [-0.0, 4.01, 13.47], [3.48, 6.38, 14.23], [1.74, 4.77, 15.02], [1.74, 7.14, 15.78], [0.0, 5.53, 16.57], [1.74, 3.98, 17.29], [1.74, 6.31, 18.02], [-0.0, 5.33, 29.33], [1.74, 1.37, 29.29], [3.48, 2.99, 29.46], [-0.0, 7.66, 28.85], [1.74, 5.57, 27.88], [1.74, 2.37, 27.22], [-0.0, 3.98, 27.1], [1.74, 7.92, 27.08], [3.48, 1.76, 25.63], [1.74, 5.68, 25.56], [0.0, 7.33, 25.54], [0.0, 4.13, 24.81], [1.74, 1.99, 24.03], [1.74, 6.73, 23.35], [0.0, 0.46, 23.21], [1.74, 4.39, 23.23], [0.0, 6.02, 21.79], [1.74, 2.02, 21.72], [0.0, 3.7, 21.66], [3.48, 0.48, 20.85], [1.74, 6.26, 20.23], [1.74, 3.02, 19.61], [0.0, 4.7, 19.25], [1.74, 0.68, 19.19]], "largest_force_eV_per_A": 0.019}, "run_times": ["structure search with the learned potential PET-MAD and D3 (56 atoms): 160 s on 16 vCPUs (Intel Xeon).", "r²SCAN+rVV10 relaxation of a slab in our DFT code, 7 runs (24 to 56 atoms): 52 to 142 s each on 16 vCPUs (Intel Xeon).", "r²SCAN+rVV10 single point of a slab in our DFT code, 7 runs (24 to 56 atoms): 33 to 213 s each on 16 vCPUs (AMD EPYC, Intel Xeon)."]}